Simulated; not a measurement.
{"reaction": "Cu(nacnac)2 → Cu(nacnac) + nacnac", "what": "Loss of nacnac from bis(N,N'-dimethyl-2,4-pentanediiminato)copper as a radical, in the gas", "ligands": {"nacnac": "N,N'-dimethyl-2,4-pentanediiminato"}, "about": "Each species is calculated as one uncharged molecule in vacuum, in its lowest form found, whatever its form in a real solid, liquid or vapour. Molecules are chosen to fill series, and some have never been made.", "series": ["Loss of nacnac from M(nacnac)2 as a radical, in the gas", "Loss of X from CuX2 as a radical, in the gas"], "method": {"program": "The DFT code, in Gaussian basis sets, with all electrons and scalar relativity (X2C).", "structures": "Shapes, conformers and spins were searched with the learned potential OrbMol-v2. The lowest few of each spin were then relaxed in PBE0-D3(BJ), which also gave the harmonic vibrations. That used x2c-TZVPPall on C and H, and the energies' basis on other atoms.", "energies": "Single points on those structures, each with a search for lower electronic states, in x2c-TZVPPall (quadruple zeta from K on) with added diffuse functions, and with no counterpoise correction. Open shells are unrestricted, and so is a singlet where that lowers it. Each species has the spin that is lowest in ωB97M-V, which is the main method. ωB97M(2) is a double hybrid. Its second-order term can fail badly for a partly filled d shell, above all in the first row.", "thermal_terms": "An ideal gas at 1 bar, of rigid rotors with PBE0-D3(BJ)'s unscaled harmonic vibrations. The entropy of modes under about 100 cm⁻¹ is damped by Grimme's formula. Only one conformer counts, so entropies and free energies of floppy molecules are rough. All the methods share these terms, and the spin–orbit shift.", "charges_and_bond_orders": "Intrinsic charges and spin populations come from the DFT code's own form of intrinsic atomic orbitals, and bond orders are Wiberg–Mayer indices in similar orbitals.", "spin_orbit_coupling": "Only degenerate radicals' first-order lowering is counted, from their PBE0 orbitals, or for a free atom from the DFT code's built-in PBE atom."}, "check_against_measurements": "This reaction counts as unchecked, as the check had too few cases like it. On 30 measured transition metals' bond enthalpies (nearly all to F, Cl or methyl, and none of them to Zr or Hf), ωB97M-V is off by a mean of 18 kJ/mol (4.8%), and passes the marks that were set beforehand.", "check_of_the_search": "Of 139 random reactions that were searched again, with 2.5 times the effort and other random starts, 0 of 263 species and 2 of 32 saddles came out over 4 kJ/mol lower. The largest fall in a barrier was 41 kJ/mol (13%). The reaction enthalpies moved by a mean of 0.1 kJ/mol (0.04%). That leaves out 1 whose repeat hadn't ended.", "products_less_reactants": {"enthalpy_at_298_K_kJ_per_mol": {"ωB97M-V": 255.1, "PBE0-D3(BJ)": 261.0, "r²SCAN-D4": 270.9, "ωB97M(2)": 233.9}, "agreement": "The 4 values agree on its sign. They span 37 kJ/mol, or 15% of ωB97M-V's.", "its_parts_kJ_per_mol": {"ωB97M-V electronic energy": 268.1, "spin–orbit shift": 0.0, "PBE0-D3(BJ) zero-point energy": -15.6, "heating to 298 K": 2.6}, "PBE0-D3(BJ)_entropy_at_298_K_J_per_mol_K": 230, "ωB97M-V_Gibbs_energy_at_1_bar_kJ_per_mol": {"298 K": 187, "500 K": 140, "700 K": 94}, "D3(BJ)_dispersion's_part_of_PBE0's_value_kJ_per_mol": 34.0}, "the_broken_bond_in_PBE0-D3(BJ)": {"ligand": "nacnac", "binds": "by 2 of its 2 possible donor atoms", "distances_Å": {"Cu–N": [1.953, 1.954]}, "sum_of_those_bonds'_orders": 0.65, "ligand's_intrinsic_charge_e": -0.6, "ligand's_Bader_charge_e": -0.54, "electronic_energy_to_part_the_unrelaxed_fragments_kJ_per_mol": 365, "their_relaxation_afterwards_kJ_per_mol": {"the rest": -51, "the ligand": -41}}, "ceilings_on_the_rate": {"method": "A rough ceiling, as no path was searched: the equilibrium constant, times the rate at which the two products would rejoin if every collision of hard spheres 5 Å across did so, and at most kT/h. A barrier to rejoining, a change of spin or the need to line up makes the real rate lower, perhaps by powers of ten. It's the forward rate alone, in the high-pressure limit, so a small molecule at a reactor's pressure can be far slower, and a surface far faster. The rates aren't checked against measurements, and an error of 10 kJ/mol changes one 8-fold at 300 °C. The methods share their entropies, whose error can be tenfold too, and isn't in the spread.", "200 °C": {"log10_of_the_rate_per_s": {"ωB97M-V": -6.5, "PBE0-D3(BJ)": -7.2, "r²SCAN-D4": -8.2, "ωB97M(2)": -4.2}, "spread_across_methods_in_powers_of_ten": 4.1, "in_ωB97M-V": {"set_by": "the products' parting", "ΔH_kJ_per_mol": 254, "log10_of_the_prefactor_of_exp(−ΔH/RT)_per_s": 21.5}}, "300 °C": {"log10_of_the_rate_per_s": {"ωB97M-V": -1.6, "PBE0-D3(BJ)": -2.2, "r²SCAN-D4": -3.1, "ωB97M(2)": 0.3}, "spread_across_methods_in_powers_of_ten": 3.4, "in_ωB97M-V": {"set_by": "the products' parting", "ΔH_kJ_per_mol": 253, "log10_of_the_prefactor_of_exp(−ΔH/RT)_per_s": 21.4}}, "400 °C": {"log10_of_the_rate_per_s": {"ωB97M-V": 1.8, "PBE0-D3(BJ)": 1.3, "r²SCAN-D4": 0.5, "ωB97M(2)": 3.4}, "spread_across_methods_in_powers_of_ten": 2.9, "in_ωB97M-V": {"set_by": "the products' parting", "ΔH_kJ_per_mol": 252, "log10_of_the_prefactor_of_exp(−ΔH/RT)_per_s": 21.3}}}, "species": [{"species": "Cu(nacnac)2", "name": "bis(N,N'-dimethyl-2,4-pentanediiminato)copper", "formula": "C14H26CuN4", "spin": "doublet", "⟨S²⟩_in_ωB97M-V": 0.754, "starts_relaxed": {"by the learned potential": 32, "by DFT, until clearly higher": 1}, "in_PBE0-D3(BJ)": {"bonds_to_the_centre": [{"ligand": "nacnac", "count": 2, "binds": "by 2 of its 2 possible donor atoms", "distances_Å": {"Cu–N": [1.953, 1.954]}, "sum_of_those_bonds'_orders": 0.65, "ligand's_intrinsic_charge_e": -0.6}], "angles_degrees": {"N–Cu–N": [95, 100, 137, 138]}, "centre's_charge_e": {"intrinsic": 1.2, "Bader": 1.07}, "centre's_intrinsic_spin_population": 0.65, "dipole_moment_D": 0.0, "highest_filled_level_eV": -4.88, "orbital_gap_eV": 3.56, "zero_point_energy_kJ_per_mol": 1020.7, "entropy_at_298_K_J_per_mol_K": 645, "strongest_harmonic_infrared_bands_[cm⁻¹,km/mol]": [[1547, 876], [1587, 387], [1630, 559], [3003, 326], [3053, 196]], "atoms_Å": "Cu 0.000 0.000 0.000; C -1.546 -3.079 -2.576; C -0.893 -1.817 -2.085; N -0.854 -1.568 -0.792; C -1.430 -2.536 0.117; C -0.359 -0.968 -3.063; C 0.312 0.247 -2.878; C 0.761 0.961 -4.123; N 0.559 0.781 -1.700; C 1.244 2.054 -1.646; H -1.512 -3.138 -3.662; H -2.590 -3.131 -2.258; H -1.047 -3.961 -2.167; H -2.503 -2.688 -0.046; H -0.944 -3.514 0.036; H -1.295 -2.186 1.138; H -0.478 -1.292 -4.086; H 1.843 1.117 -4.117; H 0.499 0.395 -5.013; H 0.301 1.949 -4.194; H 1.349 2.356 -0.605; H 2.247 2.019 -2.087; H 0.685 2.842 -2.163; C 2.829 0.999 3.083; C 1.542 0.766 2.341; N 1.581 0.390 1.079; C 2.870 0.197 0.453; C 0.359 0.970 3.062; C -0.960 0.807 2.621; C -2.043 1.120 3.616; N -1.288 0.402 1.412; C -2.690 0.292 1.075; H 3.433 0.089 3.111; H 2.637 1.316 4.105; H 3.434 1.764 2.590; H 3.475 1.111 0.429; H 2.720 -0.128 -0.575; H 3.462 -0.574 0.960; H 0.480 1.294 4.086; H -2.684 0.252 3.785; H -1.619 1.428 4.569; H -2.688 1.923 3.250; H -2.781 -0.035 0.041; H -3.225 -0.432 1.702; H -3.211 1.252 1.166"}}, {"species": "Cu(nacnac)", "name": "(N,N'-dimethyl-2,4-pentanediiminato)copper", "formula": "C7H13CuN2", "spin": "singlet", "spins_tried": ["singlet", "triplet"], "starts_relaxed": {"by the learned potential": 30, "by DFT, until clearly higher": 2}, "in_PBE0-D3(BJ)": {"bonds_to_the_centre": [{"ligand": "nacnac", "count": 1, "binds": "by 2 of its 2 possible donor atoms", "distances_Å": {"Cu–N": [1.844, 1.844]}, "sum_of_those_bonds'_orders": 0.78, "ligand's_intrinsic_charge_e": -0.63}], "angles_degrees": {"N–Cu–N": [121]}, "centre's_charge_e": {"intrinsic": 0.63, "Bader": 0.57}, "dipole_moment_D": 0.06, "highest_filled_level_eV": -5.25, "orbital_gap_eV": 4.65, "zero_point_energy_kJ_per_mol": 508.7, "entropy_at_298_K_J_per_mol_K": 439, "strongest_harmonic_infrared_bands_[cm⁻¹,km/mol]": [[1423, 343], [1466, 114], [1525, 462], [1578, 174], [3004, 186]], "atoms_Å": "Cu 0.000 0.000 0.000; C 2.322 -3.266 -0.296; C 1.649 -1.921 -0.370; N 0.532 -1.735 0.327; C 0.001 -2.812 1.128; C 2.284 -0.961 -1.193; C 2.008 0.382 -1.539; C 2.992 1.030 -2.477; N 0.975 1.101 -1.113; C 0.823 2.468 -1.553; H 3.222 -3.290 -0.906; H 2.598 -3.509 0.734; H 1.652 -4.058 -0.639; H -0.253 -3.693 0.528; H -0.909 -2.476 1.620; H 0.700 -3.136 1.908; H 3.182 -1.339 -1.662; H 3.786 0.341 -2.751; H 2.496 1.366 -3.391; H 3.444 1.914 -2.019; H 0.716 2.547 -2.641; H -0.072 2.892 -1.103; H 1.672 3.097 -1.261"}}, {"species": "nacnac", "name": "the neutral radical of the N,N'-dimethyl-2,4-pentanediiminato ligand", "formula": "C7H13N2", "smiles": "C[N]C(C)=CC(C)=NC", "spin": "doublet", "⟨S²⟩_in_ωB97M-V": 0.799}], "run_times": ["search over shapes, conformers and spins, with the learned potential OrbMol-v2, 3 runs (22 to 45 atoms): 69 to 411 s each on 4 vCPUs (AMD EPYC, Intel Xeon).", "PBE0-D3(BJ) relaxations and vibrations, in the DFT code (45 atoms): 5,618 s on 16 vCPUs (AMD EPYC).", "single points in four functionals, with PBE0's charges and bond orders, in the DFT code (45 atoms): 772 s on 16 vCPUs (AMD EPYC).", "PBE0-D3(BJ) relaxations and vibrations, in the DFT code, 2 runs (22 to 23 atoms): 94 to 264 s each on 8 vCPUs (AMD EPYC).", "single points in four functionals, with PBE0's charges and bond orders, in the DFT code, 2 runs (22 to 23 atoms): 58 to 168 s each on 8 vCPUs (AMD EPYC).", "PBE0-D3(BJ) single points of the two unrelaxed fragments, in the DFT code (23 atoms): 37 s on 16 vCPUs (AMD EPYC)."]}